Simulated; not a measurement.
{"formula": "Ca3LaPd8", "space_group": "R3m", "property": "Bader charges", "method": {"name": "r²SCAN, with Bader's analysis of the density", "program": "our DFT code", "known_error": "In our tests on over 100 crystals, our DFT code's and VASP's mean charges of an element differed by 0.01 e in the median, and by about 0.3 e at most, in perchlorates, where our DFT code's match a calculation with all the electrons."}, "notes": ["A Bader charge is not an oxidation state: in a salt it's usually smaller, and in an alloy it also counts how the atoms share the space.", "Our own script averages the atoms' charges, and gives any maximum of the density on a bond between two like atoms of a non-metal or metalloid to those atoms.", "Electrons between the atoms, as in an electride, count as an atom's unless the density has a maximum there."], "structure": {"cell": {"a": 5.45, "c": 26.789}, "sites": [["Ca", "3a", 0, 0, 0], ["Ca", "3a", 0, 0, 0.1224], ["Ca", "3a", 0, 0, 0.4927], ["La", "3a", 0, 0, 0.62], ["Pd", "3a", 0, 0, 0.3088], ["Pd", "3a", 0, 0, 0.8084], ["Pd", "9b", 0.1662, 0.8338, 0.8917], ["Pd", "9b", 0.1667, 0.8333, 0.392]], "relaxed_in": "r²SCAN", "starting_structure": "a calculated one from the Alexandria database"}, "values": {"mean_charges_e": {"Ca": 1.36, "La": 1.48, "Pd": -0.7}, "mean_basin_volumes_Å3": {"Ca": 13.6, "La": 21.3, "Pd": 20.9}}, "ground_state": {"method": "r²SCAN", "program": "our DFT code", "energy_above_hull_meV_per_atom": 4, "magnetic_order": "none"}, "repeats": [{"of": "Bader's analysis", "report": ["The program critic2 divided VASP's r²SCAN density of our DFT code's structure among the atoms by Bader's method.", "Bader charges, in e, as each element's mean: Ca +1.36, La +1.46 and Pd −0.69."]}], "run_times": {"this_property": ["Our DFT code, r²SCAN single point with Bader charges (12 atoms, 500 k-points): 60 s on 4 vCPUs (AMD EPYC)."]}}